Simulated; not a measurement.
{"formula": "BaCuIn2", "space_group": "Cmcm", "property": "Bader charges", "method": {"name": "r²SCAN, with Bader's analysis of the density", "program": "our DFT code", "known_error": "In our tests on over 100 crystals, our DFT code's and VASP's mean charges of an element differed by 0.01 e in the median, and by about 0.3 e at most, in perchlorates, where our DFT code's match a calculation with all the electrons."}, "notes": ["A Bader charge is not an oxidation state: in a salt it's usually smaller, and in an alloy it also counts how the atoms share the space.", "Our own script averages the atoms' charges, and gives any maximum of the density on a bond between two like atoms of a non-metal or metalloid to those atoms.", "Electrons between the atoms, as in an electride, count as an atom's unless the density has a maximum there."], "values": {"mean_charges_e": {"Ba": 1.21, "Cu": -0.51, "In": -0.35}, "mean_basin_volumes_Å3": {"Ba": 29.8, "Cu": 19.2, "In": 29.9}}, "structure": {"cell": {"a": 4.4, "b": 12.627, "c": 7.842}, "sites": [["Ba", "4c", 0, 0.0416, 0.25], ["Cu", "4c", 0, 0.7655, 0.25], ["In", "8f", 0, 0.327, 0.0594]], "relaxed_in": "r²SCAN", "starting_structure": "a calculated one from the Alexandria database"}, "ground_state": {"method": "r²SCAN", "program": "our DFT code", "energy_above_hull_meV_per_atom": 91, "magnetic_order": "none"}, "run_times": {"this_property": ["Our DFT code, r²SCAN single point with Bader charges (8 atoms, 384 k-points): 37 s on 4 vCPUs (AMD EPYC)."]}}